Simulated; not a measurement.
{"formula": "MnCo3Zn", "space_group": "Cmcm", "property": "Bader charges", "method": {"name": "r²SCAN, with Bader's analysis of the density", "program": "our DFT code", "known_error": "In our tests on over 100 crystals, our DFT code's and VASP's mean charges of an element differed by 0.01 e in the median, and by about 0.3 e at most, in perchlorates, where our DFT code's match a calculation with all the electrons."}, "notes": ["Sites are numbered by element in the order of the structure's list, and are given only where an element's atoms differ by 0.05 e or more.", "A Bader charge is not an oxidation state: in a salt it's usually smaller, and in an alloy it also counts how the atoms share the space.", "Our own script averages the atoms' charges, and gives any maximum of the density on a bond between two like atoms of a non-metal or metalloid to those atoms.", "Electrons between the atoms, as in an electride, count as an atom's unless the density has a maximum there.", "The remaining notes are on the crystal's structure and ground state.", "r²SCAN puts the magnetic metals Cr, Fe and Co too low in energy beside many of their compounds, so one that has been made can seem unstable, most of all where that element is among its competing phases.", "r²SCAN can give a metal moments that are too large, or that the real one lacks, and can choose the wrong order."], "values": {"mean_charges_e": {"Mn": 0.46, "Co": -0.18, "Zn": 0.09}, "charges_of_unlike_sites_e": {"Co1": -0.12, "Co2": -0.3, "Co3": -0.13}, "mean_basin_volumes_Å3": {"Mn": 11.0, "Co": 11.9, "Zn": 11.5}}, "structure": {"cell": {"a": 4.014, "b": 14.516, "c": 4.008}, "sites": [["Mn", "4c", 0, 0.1529, 0.25], ["Co", "4c", 0, 0.5422, 0.25], ["Co", "4c", 0, 0.7496, 0.25], ["Co", "4c", 0, 0.9572, 0.25], ["Zn", "4c", 0, 0.3501, 0.25]], "relaxed_in": "r²SCAN", "starting_structure": "a calculated one from the Alexandria database"}, "ground_state": {"method": "r²SCAN", "program": "our DFT code", "energy_above_hull_meV_per_atom": 68, "magnetic_order": "ferromagnetic"}, "run_times": {"this_property": ["Our DFT code, r²SCAN single point with Bader charges (10 atoms, 792 k-points, spin-polarised): 65 s on 16 vCPUs (Intel Xeon)."]}}